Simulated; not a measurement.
{"formula": "MgGeN2", "space_group": "Pna2_1", "property": "point defect", "of": {"defect": "Al on Mg's site"}, "method": {"name": "r²SCAN supercell at one k-point, searched from several starting structures in PBEsol, corrected for its size, and set against HSE06's band edges", "program": "VASP 6.6.1, with our DFT code for the band edges and the permittivity, and pydefect 0.10.1 for the correction", "known_error": "Twenty donors' levels were 0.15 eV from measured ones on average, but the seven deeper than 0.1 eV were 0.4 off and the worst 1.4; formation energies were 0.5 eV off for Schottky and Frenkel pairs, nearly all in halides, and a like calculation of neutral oxygen vacancies was 0.8 eV off."}, "notes": ["Charges from +1 to −1 were calculated, in a supercell of 64 atoms whose images lie 10.0 Å apart. There, at one mean-value k-point, away from Γ, VASP relaxed eight defect structures with PBEsol, and then, with r²SCAN, the best at each charge that the defect held. A relaxation stops, often at its first step in the second functional, once it is predicted to gain under 4 meV more in the first or 8 meV in the second, and that gain is counted. One that runs out of steps may have up to 50 meV left. The size correction (after Kumagai and Oba) uses a static permittivity of 8.0 to 9.4 by axis.", "A DX centre isn't ruled out, since the search has missed that deep state of charge −1 in other such donors. Only the nearest neighbours are listed, so longer bonds may be left out. HSE06 often makes so wide a gap too narrow, by a few tenths of an eV or, in the widest, by over 2 eV, so levels may lie further from one edge or both than is given, and one just inside the true gap may be missed. The edges' error also passes into the formation energies of charged states, and of those with a shallow or localised carrier.", "The remaining notes are on the crystal's structure and ground state.", "The gap in r²SCAN is typically 20 to 30% too narrow, by our tests."], "structure": {"cell": {"a": 5.497, "b": 6.606, "c": 5.171}, "sites": [["Mg", "4a", 0.0849, 0.1234, 0], ["Ge", "4a", 0.0736, 0.6258, 0.0078], ["N", "4a", 0.0598, 0.6066, 0.3673], ["N", "4a", 0.1006, 0.1439, 0.406]], "relaxed_in": "r²SCAN", "starting_structure": "a calculated one from the Materials Project"}, "values": {"host_band_gap_eV": 4.14, "stable_charges": [1, 0], "transition_levels": [{"charges": "+1/0", "above_valence_band_eV": 4.09, "below_conduction_band_eV": 0.05, "kind": "shallow donor"}], "formation_energy_with_fermi_level_at_valence_band_top_eV": {"+1": -1.59, "0": 2.5}, "formation_energy_with_fermi_level_in_mid_gap_eV": 0.48, "growth_for_these_energies": {"favours_the_defect": "most", "chemical_potentials_from_elements_at_0_K_eV": {"Al": -2.23, "Mg": -0.88}, "in_equilibrium_with": ["elemental Ge", "N₂ gas at 1000 K and 1 bar", "solid AlN from the Materials Project"]}}, "ground_state": {"method": "r²SCAN", "program": "our DFT code", "energy_above_hull_meV_per_atom": 0, "magnetic_order": "none"}, "notes_on_the_results": {"notes": ["Aligned by the mean electrostatic potential, HSE06's valence-band top lies 0.58 eV below r²SCAN's, and its conduction-band bottom 0.18 eV above r²SCAN's, whose gap is 3.38 eV with the supercell's settings. Unless it is said below, a deep level stays put while those edges move, so its depth changes by that edge's shift.", "The level (+1/0) is shallow: no deeper state of its electron was found by a search that began in PBEsol, and a hydrogen-like model with a calculated band mass of 0.26 free-electron masses binds it by roughly 0.048 eV.", "At a charge of +1, it has 4 N at 1.91 to 1.95 Å, where Mg had 4 N at 2.07 to 2.11 Å.", "N₂ is taken as no richer than at 1000 K and 1 bar, and all else is at 0 K. With the Fermi level less than 1.59 eV above the valence-band top its energy is below zero, so it would form until it had pushed the Fermi level back.", "The remaining notes are on the crystal's structure and ground state.", "An estimate puts this formula's other structure higher. It rests on a stored DFT result in our DFT code's r²SCAN+rVV10, shifted by a fit to the scale of our DFT code's r²SCAN. Only the shift depends on a structure that a learned potential relaxed."]}, "run_times": {"this_property": ["Our DFT code, r²SCAN single point (16 atoms, 54 k-points): 16 s on 4 vCPUs (AMD EPYC).", "Our DFT code, HSE06 single point with band energies (16 atoms, 36 k-points, bands at 1 k-point): 32 s on 16 vCPUs (Intel Xeon).", "Our DFT code, r²SCAN single point with band energies (16 atoms, 108 k-points, bands at 4 k-points): 24 s on 4 vCPUs (AMD EPYC).", "Our DFT code, r²SCAN DFPT Γ-point phonons, permittivity and Born charges with their ground state (16 atoms, 54 k-points, 54-point k-mesh for the density and further k-points of its own for the field's response): 37 s on 16 vCPUs (AMD EPYC).", "pydefect, finite-size charge corrections, 14 runs: 2 to 3 s each on 4 vCPUs (Intel Xeon), summing to 31 s.", "Its runs, timed or not, include those on the perfect crystal, and any on an element, but not those behind its hull of competing phases."]}}